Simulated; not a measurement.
{"formula": "Tl2SnAs2S6", "space_group": "P-3", "property": "surface energy and band edges", "of": {"face": "(1 0 -1 2)", "termination": "S, with S at 0.29 Å and AsS at 0.46 Å beneath it as cut"}, "method": {"name": "r²SCAN+rVV10 on a slab", "program": "dft"}, "notes": ["The cut breaks 8.8 Tl–S (3.21 to 3.37 Å), 2.2 Sn–S (2.57 Å) and 2.2 Tl–As (3.28 Å) bonds per nm², besides 2.2 Tl–S (3.81 Å) contacts, for the two new faces together.", "The slab is bare and stoichiometric. A learned potential (PET-OMat) chose its cut and starting positions, from which r²SCAN+rVV10 relaxed it.", "The values leave out spin–orbit coupling.", "The remaining notes are on the crystal's structure and ground state.", "The gap in r²SCAN+rVV10 is typically 20 to 30% too narrow, by our tests."], "caution": "Some of these results are doubtful; see the notes after them.", "values": {"surface_energy_J_per_m2": null, "ionisation_energy_eV": null, "electron_affinity_eV": null}, "structure": {"cell": {"a": 6.685, "c": 7.156}, "sites": [["Tl", "2d", "1/3", "2/3", 0.3831], ["Sn", "1a", 0, 0, 0], ["As", "2d", "1/3", "2/3", 0.9253], ["S", "6g", 0.1203, 0.3346, 0.7679]], "relaxed_in": "r²SCAN+rVV10", "starting_structure": "a measured one from the Crystallography Open Database", "slab": {"atoms": 44, "thickness_A": 12.2, "surface_cell": {"a": 6.68, "b": 13.61, "gamma": 90.0}}}, "ground_state": {"method": "r²SCAN+rVV10", "program": "dft", "energy_above_hull_meV_per_atom": 0, "magnetic_order": "none"}, "notes_on_the_results": {"notes": ["More than 3.5 Å below the face, neighbouring atoms move 0.6 Å against each other as the slab relaxes, so it may no longer be a piece of this crystal. So its figures are unreliable, and none is given as a value."], "on_the_method": {"known_error": "None applies, since it gives no value."}}, "run_times": {"this_property": ["The learned potential PET-OMat, first guess at the structure, which DFT may not use (11 atoms): 10 s on 4 vCPUs (Intel Xeon).", "The learned potential PET-OMat, screening and relaxations of candidate slabs, 3 runs (at most 128 atoms): from 46 s (1 face) to 6.2 min (13 faces) on 16 vCPUs, summing to 8.0 min.", "r²SCAN+rVV10 relaxation in a fixed cell, 5 runs (cell with vacuum): from 31 s (22 atoms, 9 k-points, 4 steps) to 27 min (44 atoms, 6 k-points, 19 steps) on 16 vCPUs, summing to 43 min.", "r²SCAN+rVV10 single point, 5 runs: from 9 s (11 atoms, 36 k-points) to 49 s (22 atoms, 4 k-points, cell with vacuum) on 4 vCPUs, summing to 1.9 min.", "r²SCAN+rVV10 single point, 5 runs (cell with vacuum): from 16 s (33 atoms, 9 k-points) to 52 s (55 atoms, 9 k-points) on 16 vCPUs (AMD EPYC), summing to 2.7 min.", "r²SCAN+rVV10 single point with band energies, 2 runs (9 k-points, cell with vacuum): 25 s (33 atoms, bands at 8 k-points) and 1.8 min (55 atoms, bands at 17 k-points) on 16 vCPUs (AMD EPYC).", "r²SCAN+rVV10 single point with band energies, 2 runs (11 atoms, bands at 1 k-point): 11 s (4×4×4 k-mesh) and 16 s (3×3×3 k-mesh) on 4 vCPUs.", "HSE06 single point with band energies (11 atoms, 4×4×4 k-mesh, bands at 2 k-points): 1.8 min on 16 vCPUs (AMD EPYC).", "HSE06 single point, 2 runs (4 k-points, cell with vacuum): 45 s (22 atoms) and 6.7 min (33 atoms) on 16 vCPUs (AMD EPYC).", "Together these used 17 vCPU-hours.", "These runs were for 3 cuts of its faces together."]}}